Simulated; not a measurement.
{"step": "SiCl3N(C(CH3)(NCH(CH3)2))(CH(CH3)2)* → iPr-amd* + SiCl3*", "abbreviations": {"iPr-amd": "N,N'-diisopropylacetamidinate, C8H17N2"}, "face": "CoSi₂(110)", "about": "Part of a network of reactions for the thermal atomic layer deposition of CoSi2 on itself. The slab was cut from the crystal at rev-vdW-DF2's lattice (a = 5.349 Å), and is 7.6 Å thick, with its lowest 60% of atoms held and Co and Si outermost. In rev-vdW-DF2 its surface energy is 16% above that of the lowest face that was tried, (111), at chemical potentials midway between those of the film's equilibria with its two neighbouring solids. In rev-vdW-DF2's tests of this slab with Cl, CO and an adatom, a finer k-mesh than the energies' moved an energy of adsorption by up to 0.03 eV (1.8%), a wider cell (where the site was the same) by 0.02 eV (1.3%), and more held layers by 0.03 eV (1.8%), where the percentages are of those energies' mean size.", "method": "Plane-wave PAW DFT in our DFT code. rev-vdW-DF2 made the structures and vibrations, from starts that learned potentials proposed, and r²SCAN+rVV10, optB88-vdW and RPBE are single points on those structures. optB88-vdW is close kin to rev-vdW-DF2, so their agreement shows little, and RPBE has no dispersion, so it binds large fragments too weakly. A star marks what is adsorbed. Each fragment is alone in its cell on a clean face, where a film that grows is crowded and rough. Energies are electronic, with no zero-point energy unless they say so. The slab is Co40Si80, with its lowest 72 atoms held, in a cell of 1.62 nm² by 27.5 Å, with a dipole correction. Its k-mesh is 2×2 shifted for structures and 2×2 shifted for energies, which are extrapolated from a Gaussian smearing of 0.2 eV. Each energy had a search for lower electronic states. rev-vdW-DF2's also tested for a magnet, and the other methods have spin only where it found one. Wavenumbers are with the slab held still, so by the reduced mass the stretch of a bond to one of its atoms is too low, by up to about half where that atom is much the lighter. Reactants and products are each at their lowest found, and apart, from runs that aren't among those timed here. For a metal complex that any cycle doses, a whole silane, H2, O2, O3 and N2O, that is only among the forms in which it lands from the gas. Free molecules and solids were relaxed in rev-vdW-DF2 too, in cells and meshes of their own, and each method has one cutoff for them and the slab. Atoms count as bonded within 1.22 times the sum of their covalent radii plus 0.1 Å, and hollows of different stacking aren't told apart.", "search": "The learned potential PET-MAD began 36 scans and 80 guesses with the bonds half made, and refined the lowest. Another learned potential climbed from 32 copies of the lowest tops. DFT tried 2 of the lowest paths, and a lower one may exist. Moves between sites and conformers are taken to be faster than the step. One calculator jumped between all these structures, which is the likely cause of any warning on its trajectory's energy.", "known_errors": ["Against 15 barriers of small molecules on Ru, Rh, Ir and NiAl, derived from measurements (three are those of functionals that match molecular beams, one of them RPBE), the mean absolute error was 0.41 eV (46% of the mean size) in rev-vdW-DF2, 0.50 (55%) in r²SCAN+rVV10, 0.35 (39%) in optB88-vdW and 0.16 (18%) in RPBE. On average rev-vdW-DF2 put the 7 from the gas 0.56 eV (77%) too low, the 5 splittings on the surface 0.29 eV (31%) too low and the 3 recombinations 0.28 eV (22%) too high. In rev-vdW-DF2, 29 differences between them of over 0.2 eV (0.87 on average) were 58% off, and 86% had the right sign. So rev-vdW-DF2 missed our pass mark (0.2 eV and 25%, with differences under 50% off and 85% right in sign). RPBE met it. Trends between faces are barely tested. No measured case had a halogen, a precursor or a large ligand, or was on Mo or a silicide.", "A random 162 steps were searched again on PET-MAD alone, about three times as hard and from another seed. In rev-vdW-DF2 its top was over 0.1 eV lower (about 14% of a typical barrier) in 24, and that much higher in 11. Only 10 of the lower ones were converged saddles that lead to the products, and those were at most 0.5 eV lower.", "As a test of the program alone, VASP made r²SCAN+rVV10 single points on the same structures for 1099 steps of smaller fragments without spin. Its barriers differed from our DFT code's by a mean 0.004 eV (0.6% of their mean size), and by at most 0.03."], "outcome": "On the lowest proposed path DFT couldn't converge this step's saddle, so the barrier is only an estimate, which may be too high or too low. The top is no stationary point: DFT relaxed it with its reacting coordinates held where PET-MAD's path was highest, and with springs on any other bond within the adsorbate that was about to part. ", "in_rev-vdW-DF2": {"apart": {"SiCl3N(C(CH3)(NCH(CH3)2))(CH(CH3)2)*": "no bond to the slab", "iPr-amd*": "N to 1 Co; N to 1 Si", "SiCl3*": "Si to 1 Co"}, "at_the_top": {"bonds_to_the_slab_Å": {"N17–Si(s)": [2.04], "H22–Co(s)": [1.82], "Si28–Si(s)": [2.44], "Cl29–Co(s)": [2.42], "Cl30–Co(s)": [2.3]}, "own_bonds_Å": {"C1–C5": 1.51, "C5–N6": 1.28, "N6–C7": 1.46, "C7–C9": 1.53, "C7–C13": 1.53, "C5–N17": 1.45, "N17–C18": 1.52, "C18–C20": 1.53, "C18–C24": 1.53, "N17–Si28": 2.37, "Si28–Cl29": 2.21, "Si28–Cl30": 2.32, "Si28–Cl31": 2.13}, "bader_charge_e": -0.87, "bader_charges_e": {"C1": -0.02, "C5": 0.95, "N6": -1.11, "C7": 0.36, "C9": 0.03, "C13": 0.03, "N17": -1.23, "C18": 0.29, "C20": -0.0, "C24": 0.02, "Si28": 1.69, "Cl29": -0.66, "Cl30": -0.6, "Cl31": -0.7}, "work_function_eV": {"clean": 5.1, "with_it": 4.7}, "d_band_centre_of_the_bonded_atoms_when_clean_eV": -1.15, "largest_move_of_a_slab_atom_Å": 0.33, "wavenumbers_cm-1": "93i 11 42 54 66 67 73 86 108 117 140 143 148 161 163 169 191 207 221 222 232 247 265 274 280 304 327 358 371 385 402 450 474 485 490 508 564 643 723 799 848 860 900 913 918 930 935 985 1003 1055 1096 1106 1115 1129 1141 1174 1278 1284 1303 1319 1339 1345 1351 1359 1364 1366 1403 1422 1428 1431 1436 1444 1449 1453 1456 1609 2634 2864 2915 2919 2936 2945 2960 2972 2997 3006 3010 3015 3017 3020 3022 3034 3083"}}, "notes": ["SiCl3N(C(CH3)(NCH(CH3)2))(CH(CH3)2)* is taken as it lands from the gas, with no full bond from its Si to the slab. A form with one may be much lower, and may be the one in which it lands on another face.", "Whatever has over nine atoms other than H is in a wider cell than the rest. Each energy is taken against its own cell's clean slab.", "In RPBE the reactant lies above the free molecule at this structure, so that method's rates here mean little."], "run_times": ["a search for a fragment's poses with the learned potential PET-MAD (151 atoms): 2,411 s on 16 vCPUs (AMD EPYC).", "a search for a step's saddles with the learned potential PET-MAD (151 atoms): 10,089 s on 16 vCPUs (AMD EPYC).", "rev-vdW-DF2 search for a saddle and its ends in our DFT code, with the learned potential PET-MAD choosing the steps, 2 runs (151 atoms): 1,353 to 10,440 s each on 16 vCPUs (AMD EPYC, Intel Xeon).", "rev-vdW-DF2 relaxation of a slab in our DFT code (120 atoms): 55 s on 16 vCPUs (AMD EPYC).", "rev-vdW-DF2 single point on a slab in our DFT code, with a search for lower electronic states, 3 runs (120 to 151 atoms): 70 to 631 s each on 16 vCPUs (AMD EPYC, Intel Xeon).", "r²SCAN+rVV10 single point on a slab in our DFT code, with a search for lower electronic states, 2 runs (120 to 151 atoms): 239 to 410 s each on 16 vCPUs (AMD EPYC, Intel Xeon).", "optB88-vdW single point on a slab in our DFT code, with a search for lower electronic states, 2 runs (120 to 151 atoms): 33 to 132 s each on 16 vCPUs (AMD EPYC, Intel Xeon).", "RPBE single point on a slab in our DFT code, with a search for lower electronic states, 2 runs (120 to 151 atoms): 49 to 120 s each on 16 vCPUs (AMD EPYC, Intel Xeon).", "searches for saddles and their ends with a learned potential, and not DFT (151 atoms): 37 s on one shared H100.", "rev-vdW-DF2 force constants of an adsorbate by finite differences in our DFT code, 6 runs (151 atoms): 745 to 1,509 s each on 16 vCPUs (AMD EPYC, Intel Xeon)."]}